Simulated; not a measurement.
{"formula": "BaGd2CuO5", "space_group": "Pnma", "property": "Bader charges", "method": {"name": "r²SCAN+U (U = 3 eV on Cu), with Bader's analysis of the density", "program": "our DFT code", "known_error": "In our tests on over 100 crystals, our DFT code's and VASP's mean charges of an element differed by 0.01 e in the median, and by about 0.3 e at most, in perchlorates, where our DFT code's match a calculation with all the electrons."}, "notes": ["Sites are numbered by element in the order of the structure's list, and are given only where an element's atoms differ by 0.05 e or more.", "A Bader charge is not an oxidation state: in a salt it's usually smaller, and in an alloy it also counts how the atoms share the space.", "Our own script averages the atoms' charges, and gives any maximum of the density on a bond between two like atoms of a non-metal or metalloid to those atoms.", "The remaining notes are on the crystal's structure and ground state.", "In our tests on ten oxides and oxychlorides of divalent Cu, the gap in r²SCAN with a U missed measured ones by 0.4 eV on average, and was from 1.0 too narrow to 0.4 too wide.", "r²SCAN+U can choose the wrong magnetic order, or give one to a crystal that really has none."], "caution": "The crystal's structure or ground state is in some doubt; see the notes after the results.", "values": {"mean_charges_e": {"Ba": 1.55, "Gd": 2.1, "Cu": 1.07, "O": -1.36}, "charges_of_unlike_sites_e": {"O1": -1.41, "O2": -1.35, "O3": -1.36}, "mean_basin_volumes_Å3": {"Ba": 23.1, "Gd": 14.0, "Cu": 9.9, "O": 13.3}}, "structure": {"cell": {"a": 12.294, "b": 5.725, "c": 7.236}, "sites": [["Ba", "4c", 0.0945, 0.25, 0.0692], ["Gd", "4c", 0.2117, 0.25, 0.6145], ["Gd", "4c", 0.426, 0.25, 0.8953], ["Cu", "4c", 0.34, 0.25, 0.2854], ["O", "4c", 0.401, 0.25, 0.5781], ["O", "8d", 0.0673, 0.5095, 0.6672], ["O", "8d", 0.2278, 0.0068, 0.3524]], "relaxed_in": "r²SCAN+U (U = 3 eV on Cu)", "starting_structure": "a calculated one from the Materials Project"}, "ground_state": {"method": "r²SCAN+U", "program": "our DFT code", "energy_above_hull_meV_per_atom": 0, "magnetic_order": "antiferromagnetic"}, "notes_on_the_results": {"notes": ["The remaining notes are on the crystal's structure and ground state.", "In rougher runs, whose k-points may differ, another magnetic order lies only 1.2 meV per Gd or Cu atom above the one that is given, and has a gap in r²SCAN+U that is about 0.5 eV narrower."]}, "run_times": {"this_property": ["Our DFT code, r²SCAN+U single point with Bader charges (36 atoms, 105 k-points, spin-polarised): 6.3 min on 16 vCPUs (Intel Xeon)."]}}